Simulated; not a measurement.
{"formula": "PtAlGe", "space_group": "F-43m", "property": "optical response and colour of a metal", "method": {"name": "r²SCAN", "program": "dft", "known_error": "In our tests on 21 metals, its reflectance near 633 nm missed the measured one by 4 percentage points in the median, but by 19 to 28 in copper, TiN and AuAl₂, and in an earlier test by 38 in VN."}, "notes": ["The spectrum is that of independent particles, without local fields or spin–orbit coupling. The free electrons' damping isn't calculated, but taken as 0.1 eV. The transitions between bands are smeared by 0.1 eV, and their lifetimes, which would smooth peaks and dips, are left out.", "A reflectance is a flat surface's at normal incidence, and the colour is that of its mirror reflection in daylight. They and ε are means over polarisations. The film is free-standing and has that mean ε, and the sunlight is AM1.5G. The sphere is far smaller than the wavelength, and a value for a range is a mean over photon energy. The dip is the lowest clear local minimum from 390 to 750 nm, and its place is only rough.", "The lowest plasmon is taken as the first energy at which ε₁ rises through zero with an ε₂ under 2, or under 5 if that zero is sharp. The strongest peak of energy loss can lie far higher. Over 8 eV ε₁ often grazes zero, so the plasmon can be many eV wide, and another zero could have counted. Its energy hasn't been tested against measurement."], "structure": {"cell": {"a": 5.926}, "sites": [["Pt", "4a", 0, 0, 0], ["Al", "4c", 0.25, 0.25, 0.25], ["Ge", "4d", 0.75, 0.75, 0.75]], "relaxed_in": "r²SCAN", "starting_structure": "a calculated one from the Alexandria database"}, "values": {"unscreened_plasma_energy_of_free_electrons_eV": 6.89, "lowest_plasmon_eV": 16.94, "interband_onset_eV": null, "reflectance_percent": {"450 nm": 37, "550 nm": 39, "633 nm": 53, "650 nm": 57}, "permittivity_at_633_nm": {"ε1": -4.2, "ε2": 7.7}, "dip_in_reflectance": {"wavelength_nm": 440, "reflectance_percent": 36}, "interband_ε2": {"0.5 eV": 4.2, "0.75 eV": 19, "1 eV": 19, "1.25 eV": 13, "1.5 eV": 11, "2 eV": 7.1, "3 eV": 10, "5 eV": 7.0}, "plasmonic_quality_−ε1/ε2_at_633_nm": 0.54, "colour_CIELAB": {"L*": 70, "a*": 6, "b*": 5, "C*": 8}, "sunlight_absorbed_by_an_opaque_piece_percent": 37, "daylight_through_a_10_nm_film_percent": 45, "absorption_of_a_small_sphere_in_water_um2_per_um3": {"400 to 700 nm": 23, "700 to 1350 nm": 6.0}, "mean_interband_ε2_from_800_to_2500_nm": 14}, "ground_state": {"method": "r²SCAN", "program": "dft", "energy_above_hull_meV_per_atom": 55, "magnetic_order": "none"}, "notes_on_the_results": {"notes": ["The mean ε₁ first rises through zero at 2.20 eV, but with an ε₂ of 8.4 that is too damped to count as a plasmon. The lowest zero that is sharp, or has little loss, is the plasmon at 16.94 eV.", "Up to 8 eV, the mean ε₂ of the transitions between bands has local peaks of 26 at 0.9 eV, 12 at 3.7 eV and 9.6 at 7.6 eV. It is already over 1 at 0.3 eV, the lowest energy that is looked at, so no onset is given. A clear window, in which it stays under 1 just above the plasmon, is looked for only where the plasmon lies under 5 eV.", "Between 0.5 and 5 eV, a small sphere of it in water absorbs with its most prominent peak at 2.03 eV, where its cross-section for each volume is 28 μm² per μm³ and ε is −2.8 + 7.7i. By 5 eV that cross-section has risen further, to 63. The sphere's plasmon needs ε₁ near −3.5 and a small ε₂."]}, "run_times": {"this_property": ["r²SCAN single point with independent-particle optics (3 atoms, 11×11×11 k-mesh, 40 bands, k·p interpolation between the k-points): 17 s on 4 vCPUs (AMD EPYC)."]}}